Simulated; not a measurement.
{"formula": "Hg2GeO4", "space_group": "Fddd", "property": "point defect", "of": {"defect": "Hg vacancy"}, "method": {"name": "HSE06 supercell at one k-point, with the atoms held where r²SCAN+rVV10 left them after a search in PBEsol, and corrected for its size", "program": "VASP 6.6.1, with our DFT code for the band gap and the permittivities, and pydefect 0.10.1 for the correction", "known_error": "This sort of defect wasn't checked systematically, but donors' levels deeper than 0.1 eV were 0.3 eV from measured ones on average, and anion vacancies' 0.5 eV; it binds localised holes less deeply than our study in r²SCAN, by up to 2 eV in the widest gaps."}, "notes": ["Charges from +2 to −2 were calculated, in a supercell of 56 atoms whose images lie 10.2 Å apart. There, at one mean-value k-point, away from Γ, VASP relaxed 18 defect structures with PBEsol, and then, with r²SCAN+rVV10, the best at each charge that the defect held. A relaxation stops, often at its first step in the second functional, once it is predicted to gain under 4 meV more in the first or 8 meV in the second, and that gain is counted. One that runs out of steps may have up to 50 meV left. The size correction (after Kumagai and Oba) uses a static permittivity of 8.8 to 14.6 by axis.", "At a charge of 0 or above, the vacancy's holes can bond the anions around it in many ways. So further starting structures brought those anions together, or moved one towards the empty site. The most promising new structures, if any, were also relaxed in r²SCAN+rVV10, and count where it finds them clearly lower. A still lower one isn't ruled out.", "Only the nearest neighbours are listed, so longer bonds may be left out.", "The remaining notes are on the crystal's structure and ground state.", "The gap in r²SCAN+rVV10 is typically 20 to 30% too narrow, by our tests."], "caution": "Some of these results are doubtful; see the notes after them.", "structure": {"origin_choice": 2, "cell": {"a": 6.639, "b": 10.483, "c": 11.529}, "sites": [["Hg", "16f", 0.125, 0.4512, 0.125], ["Ge", "8a", 0.125, 0.125, 0.125], ["O", "32h", 0.0187, 0.268, 0.4584]], "relaxed_in": "r²SCAN+rVV10", "starting_structure": "a measured one from the Crystallography Open Database"}, "values": {"host_band_gap_eV": 2.29, "stable_charges": [1, 0, -2], "further_charges_may_be_stable": true, "transition_levels": [{"charges": "+1/0", "above_valence_band_eV": 0.78, "below_conduction_band_eV": 1.51}, {"charges": "0/-2", "above_valence_band_eV": 1.11, "below_conduction_band_eV": 1.18}]}, "ground_state": {"method": "r²SCAN+rVV10", "program": "our DFT code", "energy_above_hull_meV_per_atom": 18, "magnetic_order": "none"}, "notes_on_the_results": {"notes": ["VASP then ran HSE06 on five of the defect's structures and on the perfect cell, with the atoms held. Those are the states that were stable in r²SCAN or might become so, and the hybrid hasn't tested any other charge. The valence-band top is the perfect cell's highest level, moved by r²SCAN's step from its k-point to the true top, and the gap of 2.3 eV is HSE06's by our DFT code. These values leave out spin–orbit coupling, which hardly changes the ground state's gap.", "As the Fermi level rises through the gap, the defect's charge goes from +1 to 0, then −2. (+1/0) lies 0.78 eV above the valence-band top and 1.51 eV below the conduction-band bottom. (0/−2) lies 1.11 eV above the valence-band top and 1.18 eV below the conduction-band bottom. It takes more than one electron at once, but there the charge −1 lies 0.01 eV higher, so near that a negative U isn't shown.", "Counting from the valence-band top, the study from r²SCAN+rVV10's energies, in the same gap, has (0/−1) unsettled at 0.85 eV; (−1/−2) at 1.26 eV. That study's energy at a charge of −1 isn't plain r²SCAN's, whose self-interaction tends to spread a carrier. The trapped hole's energy is taken from its orbital, as calculated in the same structure without that carrier.", "At a charge of −2, its 2 nearest O (at first 2.07 Å away) move about 0.05 Å outwards. At a charge of 0, one O atom nearby moves 3.3 Å, into the empty site, and then has 1 O at 1.49 Å. At a charge of +1, with one unpaired electron and 51% of the atoms' spin on two O, one O atom nearby moves 1.3 Å, and then has 1 O at 1.49 Å.", "At a charge of 0, HSE06 leaves a force of 1.0 eV/Å, net of any in the perfect cell, on an atom, so that state might gain up to some tenths of an eV by relaxing. With self-interaction taken out, the study in r²SCAN traps a hole 1.26 eV from the valence-band top, at a charge of −1. Methods can differ by half an eV or more on such a carrier, even on one structure.", "The study in r²SCAN has these doubts, which the hybrid hasn't tested. With the Fermi level at the valence-band top, Ge on Hg's site and a distant vacancy of Ge together cost 4.0 eV less, so there this vacancy may turn into such a pair.", "The remaining notes are on the crystal's structure and ground state.", "Learned potentials relaxed some other structures of this formula and put them higher, and DFT didn't calculate them, so one may still be lower."]}, "run_times": {"this_property": ["Our DFT code, r²SCAN single point, 2 runs (14 atoms): 8 s (45 k-points) and 15 s (6×6×6 k-mesh) on 4 vCPUs (AMD EPYC).", "Our DFT code, r²SCAN single point with band energies, 3 runs (14 atoms): from 8 s (45 k-points, bands at 12 k-points) to 14 s (45 k-points, bands at 58 k-points) on 4 vCPUs (AMD EPYC), summing to 33 s.", "Our DFT code, HSE06 single point with band energies (14 atoms, 105 k-points, bands at 3 k-points): 2.0 min on 16 vCPUs (AMD EPYC).", "Our DFT code, r²SCAN DFPT Γ-point phonons, permittivity and Born charges with their ground state (14 atoms, 5×5×5 k-mesh, further k-points of its own for the field's response): 86 s on 16 vCPUs (AMD EPYC).", "pydefect, finite-size charge corrections, 22 runs: 1 to 3 s each on 4 vCPUs, summing to 44 s.", "Its runs, timed or not, include those on the perfect crystal, and the semilocal search for the defect's structures."]}}